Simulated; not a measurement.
{"material": "amorphous Si₉₄Ca₆ oxynitride with 80% N", "nominal_atomic_percent": {"Ca": 2.51, "N": 46.47, "O": 11.62, "Si": 39.4}, "how_its_cells_were_made": "The learned potential PET-MAD-S 1.6 cooled 6 melts of about 100 atoms (starting temperature 3800 to 4200 K) at 84 to 93 K/ps, with its pressure corrected to DFT's, to 45% of their starting temperature, and then to 300 K in a few ps. VASP, in r²SCAN+rVV10 without spin, then relaxed each glass's atoms and volume at 0 K. Springs kept the hot anions from pairing. So fast a quench leaves more disorder than a real glass has, and the composition may really crystallise or unmix.", "cells": 6, "density": {"method": "The volume that VASP's r²SCAN+rVV10 gave after the learned potential's quench.", "known_error": "It was 4% from the measured density (root mean square) in 45 oxide glasses and dense films.", "g_per_cm3": 2.97}, "thermal_conductivity": {"method": "Calculated by the harmonic theory of Allen and Feldman, in r²SCAN+rVV10 without spin, by our plane-wave PAW DFT code. That relaxed each cell's atoms again at its volume, to 0.003 eV/Å, and found its force constants by perturbation theory, at 500 eV and Γ. They were interpolated to 4×4×4 wavevectors, with the long-ranged forces of the Born charges. A mode's diffusivity sums its couplings to the others by the heat flux, and we gave that sum's delta function a Gaussian's standard deviation of 1.7 to 1.8 meV, which is four spacings of the lower half of the modes. The modes have Bose–Einstein statistics, and the structure is frozen at every temperature. Anharmonicity, the long free paths of sound waves, any electrons' heat and a film's interfaces are left out.", "known_error": "It usually reads low, and it failed its check on films. For about 55 bulk oxide glasses at room temperature, it gave a median 0.8 of the measured value, and 0.65 to 1.1 for eight in ten. About a quarter of those were measured as diffusivities, which we multiplied by our own heat capacities. For 19 oxide and nitride films the median was 0.8 too, but that range was 0.5 to 1.6, and it predicted the changes between one laboratory's films no better than assuming none. In–Zn and In–Ga–Zn oxides read 0.45 to 0.75, and no oxide of Hf or Zr could be checked. Other temperatures are nearly unchecked, and the cold values can be much lower still, as Si₃N₄'s was at 100 K.", "numerical_tests": "In tests on three to fourteen oxide cells each, other k-points, a higher cutoff or HSE06 moved the value at 300 K by under 2%. Twice the atoms moved Al₂O₃'s by 2%, and SiO₂'s by −1 ± 8%. VASP's force constants, with our own sum, agreed within 3% in two cells.", "cautions": ["Some of these results are doubtful; see the notes after them."], "at_300_k_w_per_m_k": 1.29, "its_standard_error_over_the_cells": 0.02, "by_cell_at_300_k_w_per_m_k": {"1": 1.23, "2": 1.27, "3": 1.28, "4": 1.36, "5": 1.32, "6": 1.29}, "thermal_diffusivity_at_300_k_mm2_per_s": 0.632, "by_temperature_w_per_m_k": {"100 K": 0.472, "150 K": 0.765, "200 K": 0.992, "250 K": 1.16, "300 K": 1.29, "400 K": 1.47, "500 K": 1.58, "600 K": 1.64}, "notes_on_the_results": {"cautions": ["In every cell, halving or doubling the Gaussian changes the value at 100 K by 12 to 16%."]}}, "minimum_thermal_conductivity": {"method": "Cahill and Pohl's formula, for comparison, with the speeds of sound from Voigt's averages of VASP's r²SCAN+rVV10 elastic constants. For those a learned potential proposed how the ions follow a strain.", "known_error": "For about 75 oxides and nitrides, the value at 300 K was a median 1.0 times the measured one, and 0.7 to 1.6 for eight in ten. Such cells' Young's moduli average about a fifth under the measured ones, so the speeds are probably a tenth low.", "longitudinal_and_transverse_speeds_km_per_s": [9.29, 5.39], "at_300_k_w_per_m_k": 1.5, "at_high_temperature_w_per_m_k": 2.2}, "thermodynamics": {"method": "Our harmonic sums over the same r²SCAN+rVV10 modes of our DFT code, at constant volume.", "known_error": "They weren't checked against measurements. They leave out anharmonicity, expansion, the glass transition and the configurational entropy.", "heat_capacity_j_per_g_k": {"100 K": 0.176, "150 K": 0.326, "200 K": 0.464, "250 K": 0.586, "300 K": 0.689, "400 K": 0.844, "500 K": 0.946, "600 K": 1.01}, "vibrational_entropy_at_300_k_j_per_k_and_mole_of_atoms": 10.8, "zero_point_energy_mev_per_atom": 108.0}, "vibrations": {"method": "Our sums over the same harmonic r²SCAN+rVV10 modes and Allen–Feldman diffusivities of our DFT code, with the cells pooled. A participation ratio is 1 where all atoms share a mode's energy equally.", "known_error": "They weren't checked against measurements. In four cells of various glasses, VASP's wavenumbers agreed within about 5 cm⁻¹ (root mean square). So small a cell describes the lowest band poorly, and overstates a localised mode's participation ratio.", "columns": ["per cent of the modes", "their mean diffusivity in mm²/s", "per cent of the conductivity at 300 K", "their mean participation ratio at Γ", "per cent of the infrared intensity at Γ, by the Born charges of every cell"], "by_wavenumber_per_cm": {"0 to 100": [1.4, 1.862, 7.2, 0.03, 0.2], "100 to 200": [8.1, 0.923, 19.9, 0.36, 0.8], "200 to 300": [11.7, 0.775, 22.5, 0.48, 1.3], "300 to 400": [13.4, 0.685, 20.4, 0.5, 3.1], "400 to 500": [12.3, 0.563, 13.4, 0.47, 6.4], "500 to 600": [8.2, 0.47, 6.3, 0.44, 6.5], "600 to 700": [8.5, 0.38, 4.3, 0.37, 7.3], "700 to 800": [8.8, 0.23, 2.1, 0.3, 13.1], "800 to 900": [8.6, 0.222, 1.6, 0.24, 25.8], "900 to 1000": [7.9, 0.234, 1.2, 0.22, 19.8], "1000 to 1100": [6.5, 0.273, 0.8, 0.19, 9.2], "1100 to 1200": [3.8, 0.22, 0.3, 0.09, 5.0], "1200 to 1300": [0.9, 0.087, 0.0, 0.04, 1.4], "1300 to 1400": [0.1, 0.025, 0.0, 0.02, 0.2]}}, "dielectric_response": {"method": "Perturbation theory in r²SCAN+rVV10 by our DFT code, on a shifted 2×2×2 mesh, with the ions' part from the harmonic modes at Γ. One soft mode can dominate that part in a cell, so these are medians over every cell.", "known_error": "These weren't themselves checked against measurements. In 356 oxide cells both constants were a median 2% above those of a method in VASP, whose static constant erred by about 25% against measured oxides. That one was 1.6 to 1.8 times too high for five of nine films with much La or Zr, and only 0.4 to 0.6 of the four highest measured constants, those of Nb₂O₅, SrTa₂O₆, LaLuO₃ and a bismuth borate.", "electronic_dielectric_constant": 3.77, "static_dielectric_constant": 8.69, "mean_born_charges_e": {"Ca": 2.47, "N": -2.38, "O": -2.03, "Si": 3.25}}, "run_times": ["r²SCAN+rVV10 relaxation, perturbation theory with a field and Allen–Feldman sums in our DFT code, 6 runs (98 to 103 atoms): 302 to 423 s each on 16 vCPUs (AMD EPYC)."]}